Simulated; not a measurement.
{"formula": "Ag2PtI5", "space_group": "Cm", "property": "electric field gradients and quadrupole couplings", "method": {"name": "r²SCAN+rVV10", "program": "dft", "known_error": "In our tests on 74 crystals, 83 quadrupole couplings of various elements lay typically 10% from the measured ones, and within 25% four times in five, though small ones can be far off."}, "notes": ["The gradients are for atoms at rest. Vzz is the tensor's principal value of largest size. A coupling is the size of eQVzz/h, for the isotope's tabulated quadrupole moment Q (Stone, IAEA, INDC(NDS)-0833, 2021). A site's number counts its element's sites in the structure's order.", "Spin–orbit coupling is left out, which can move the gradients at and beside Pt and I. In our tests it moved some heavy elements' by next to nothing, and Bi's in Bi₂Se₃ by over half."], "caution": "Some of these results are doubtful; see the notes after them.", "values": {"sites": {"Ag1": {"Vzz_1e21_V_per_m2": 7.18, "asymmetry": 0.59}, "Ag2": {"Vzz_1e21_V_per_m2": -4.5, "asymmetry": 0.75}, "Pt": {"Vzz_1e21_V_per_m2": null}, "I1": {"Vzz_1e21_V_per_m2": 64.9, "asymmetry": 0.08, "Vzz_axis": "along b (towards a neighbouring Pt)", "isotope": "127I", "quadrupole_coupling_size_MHz": 1080, "highest_NQR_line_MHz": 324}, "I2": {"Vzz_1e21_V_per_m2": 75.2, "asymmetry": 0.37, "Vzz_axis": "towards a neighbouring Pt", "isotope": "127I", "quadrupole_coupling_size_MHz": 1251, "highest_NQR_line_MHz": 366}, "I3": {"Vzz_1e21_V_per_m2": 62.4, "asymmetry": 0.83, "Vzz_axis": "towards a neighbouring Pt", "isotope": "127I", "quadrupole_coupling_size_MHz": 1038, "highest_NQR_line_MHz": 282}, "I4": {"Vzz_1e21_V_per_m2": 61.2, "asymmetry": 0.83, "Vzz_axis": "towards a neighbouring Pt", "isotope": "127I", "quadrupole_coupling_size_MHz": 1018, "highest_NQR_line_MHz": 277}, "I5": {"Vzz_1e21_V_per_m2": 46.1, "asymmetry": 0.27, "Vzz_axis": "towards a neighbouring Pt", "isotope": "127I", "quadrupole_coupling_size_MHz": 767, "highest_NQR_line_MHz": 227}}}, "structure": {"cell": {"a": 12.966, "b": 5.94, "c": 9.17, "beta": 134.7}, "sites": [["Ag", "2a", 0, 0, 0], ["Ag", "2a", 0.3822, 0, 0.2094], ["Pt", "2a", 0.5981, 0, 0.8056], ["I", "2a", 0.0969, 0, 0.7975], ["I", "2a", 0.3172, 0, 0.4569], ["I", "2a", 0.5244, 0, 0.015], ["I", "2a", 0.6774, 0, 0.6057], ["I", "2a", 0.8762, 0, 0.1654]], "relaxed_in": "r²SCAN+rVV10", "starting_structure": "a calculated one from the Alexandria database"}, "ground_state": {"method": "r²SCAN+rVV10", "program": "dft", "energy_above_hull_meV_per_atom": 27, "magnetic_order": "none"}, "notes_on_the_results": {"notes": ["In 10²¹ V/m², Vzz comes out as +2.2 (asymmetry 0.62) at Pt. That isn't given as a value, since it's what is left of large parts that cancel, on which our codes have disagreed.", "By Löwdin's projections, I1's p orbital along the axis of Vzz holds 1.51 electrons, and the two across it 1.84 each on average; I2's p orbital along the axis of Vzz holds 1.46 electrons, and the two across it 1.92 each on average; I3's p orbital along the axis of Vzz holds 1.51 electrons, and the two across it 1.89 each on average. These counts move charge from anions to cations, so they compare only between sites with like neighbours, and to about 0.03 electron. In our tests such counts followed large changes of a gradient, but not always those of about 10%.", "At Ag1 and Ag2, a coarser mesh of k-points may change the gradient by up to a quarter, or by 0.04 × 10²¹ V/m² where it is small.", "Where the asymmetry is near 1, Vzz's sign and axis say little.", "The remaining notes are on the crystal's structure and ground state.", "The crystal's relaxation began in space group P1 with 8 atoms in the primitive cell, and ended within 0.03 Å of the higher symmetry of space group Cm.", "In our runs, under 1% of the halogen-rich crystals that began from a measured structure were metals without moments. So the real crystal may distort, split its valences or take moments, and have a gap, though HSE06 seldom opened one in such a metal's own structure."]}, "run_times": {"this_property": ["r²SCAN+rVV10 single point with electric field gradients, 2 runs (8 atoms): 1.7 min (891 k-points) and 4.0 min (1,820 k-points) on 16 vCPUs (Intel Xeon).", "r²SCAN+rVV10 single point (8 atoms, 441 k-points): 65 s on 16 vCPUs (Intel Xeon).", "Together these used 1.8 vCPU-hours."]}}